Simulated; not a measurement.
{"property": "core-level binding energies and their shifts (XPS)", "surface": "bare MgO(100)", "species": "TiCl4 (titanium tetrachloride), adsorbed whole. Its Ti is bonded to 1 O of the surface; 4 of its Cl are each bonded to 1 Mg of the surface. Within the slab 1 Mg–O bond opened.", "structure_from": "r²SCAN+rVV10 in our DFT code relaxed it, after a search with a learned potential. It's the lowest structure found in which the adsorbate stays whole, and its reactions, which may lead lower, weren't searched for. In that functional it lies at -2.31 eV from the clean slab and the free adsorbate.", "series": ["Core levels after adsorption of compounds of Ti on bare MgO(100), changing the ligands", "Core levels after adsorption of the compounds MCl4 on bare MgO(100), changing the central atom M", "Core levels after adsorption of TiCl4 on bare oxides, changing the oxide"], "slab": "The slab was cut from the bulk crystal, with 3 planes, of which the lowest is held. Its back is bare and relaxed. Here its cell has 48 Mg, 48 O, Ti and 4 Cl in all, on 1.41 nm², which makes 0.71 of the added species per nm².", "definition": "A binding energy is the energy that takes one electron out of that atom's core shell, with the other electrons relaxed and the nuclei held, as in the main line of an X-ray photoelectron spectrum (XPS). It counts from the clean face's vacuum level, with the substrate's own lines held where they are on the clean face, as spectra are aligned in practice. A measured spectrum counts from the sample's Fermi level, and so lies several eV lower, so it's the distances between the lines here, the substrate's included, that compare with one. A shift is this line less the other, so that a positive one is a higher binding energy. Its initial-state part is the change in the depth of the shell's Kohn–Sham level without a hole, and its final-state part is the rest, which is negative where the hole is better screened. Satellites, multiplets and vibrations are left out.", "method": "Plane-wave PAW DFT in VASP 6.6.1, in r²SCAN, HSE06 and PBEsol, all on that one structure, with a cutoff of 450 eV, real-space projectors, Gaussian smearing of 0.05 eV, the Γ point, and the Coulomb kernel cut off across the vacuum. The PAW files are Mg_GW, O, Ti_sv and Cl_GW. Each energy is the difference of two self-consistent total energies, with and without the hole (ΔSCF). The hole is spherical and has no spin, and the rest of the core is frozen. The runs have no spin. The electron leaves the slab. Our own classical correction turns the thin slab, with a hole in every cell, into a thick solid with one hole. It treats the hole as a charge in a layered dielectric (after Komsa and Pasquarello, Phys. Rev. Lett. 110, 095505, 2013), whose permittivity is the slab's own answer to a field in r²SCAN. With a hole the bands' fillings are held, with few or no empty bands, so VASP's warnings of too few bands and of their order are expected. The energy is minimised until a step gains under 3 meV, or for at most 16 steps (twice, if those still gain over 30), in PBEsol from the ground state's orbitals, and then in each other functional from the last one's. That aims at the state which grows out of the ground state, though where the hole pulls an empty level down, electrons can drift into it. Charges are Bader's, from critic2, and count the hole's own. They're only a rough guide to a shift, since a hole makes its atom's basin swell, and the border between two atoms of one element moves easily. So a species' gain of Bader electrons overstates what the hole draws from the slab, most of all where its atom is bonded to the surface. A bond here is a distance within about 0.4 Å of the sum of two covalent radii.", "scale": "The calculation gives only differences, so each functional is made to match one measured line of each element, which no shift depends on: Ti 2p3/2 at 453.8 eV from the Fermi level in titanium (as given by the X-Ray Data Booklet), with HSE06 made to match r²SCAN on TiCl4 gas instead; Cl 2p3/2 at 207.39 eV in HCl gas (as given by Beach, 1985); Mg 2p3/2 at 49.5 eV from the Fermi level in magnesium (as given by the X-Ray Data Booklet), with HSE06 made to match r²SCAN on MgCp2 gas instead; O 1s at 539.9 eV in H2O gas (as given by Ozaki et al., 2016). ", "known_errors": "Our lab check was on OH, water and small molecules on oxides, half of them on TiO₂. r²SCAN missed 14 measured shifts between two lines of one element in one sample by 0.30 eV on average, or 11% of their mean size (HSE06 by 0.31 eV and PBEsol by 0.29 eV), and by 1.1 at most, and had the right sign in 14 of the 14 of 0.2 eV or more. It missed 4 distances between lines of unlike elements by 0.34 eV on average, or 0.16% (HSE06 by 0.26 eV and PBEsol by 0.53 eV), and by 0.5 at most. That met our own marks. It had no case like this one, with such a species on this sort of substrate, so these values' errors may be larger. A transition metal's own line in a compound is less sure: r²SCAN missed 6 measured shifts of Ti, Cr, Fe and Co between gases by 0.45 eV on average, or 18% (HSE06 by 0.30 eV). The scale of Ti and Mg is set in a metallic crystal, and carries over to other materials less well. On such scales r²SCAN's binding energies of gases were off from measurements by -0.1 to +0.1 eV for Sn, -1.2 to -0.3 eV for Ti, -1.1 to -0.3 eV for Cr, +0.3 to +0.4 eV for Fe and +0.2 to +0.9 eV for Co (at most 0.3%), and no other element was tested. A distance between such a line and another element's has that error too, and shifts between like compounds should be surer. On the molecules by which we chose the PAW files, r²SCAN's shifts differed on average from those of all-electron PySCF, whose whole core relaxes, by 0.09 eV for Ti (3%; 3 molecules; 0.10 eV in the final-state part alone), 0.09 eV for Cl (3%; 7 molecules; 0.03 eV in the final-state part alone), 0.29 eV for Mg (12%; 4 molecules; 0.07 eV in the final-state part alone) and 0.03 eV for O (2%; 8 molecules; 0.05 eV in the final-state part alone). In tests on a few insulators and semiconductors, a line moved by 0.03 eV on average and 0.16 at most with the holes twice as far apart, at the same coverage (21 holes, in PBEsol); by 0.03 eV on average and 0.10 at most with a thicker slab (9 holes, in PBEsol); by 0.01 eV on average and 0.08 at most with a finer k-mesh (15 holes, in PBEsol); by 0.03 eV on average and 0.13 at most with a cutoff of 600 eV and exact projectors (9 holes, in r²SCAN). Between our thin slabs of one compound, the distance of the substrate's own lines from each other varies by up to about 0.4 eV (0.7 in SrTiO₃). No shift of a surface species from a free molecule was checked against measurements, and such a one also has the error of the face's vacuum level. The lines are for this coverage, and include the field of the species in the other cells. In three PBEsol tests outside metals, a quarter of the coverage moved a line by 0.14 to 0.37 eV, or 14 to 27% of the species' change to the vacuum level. A line also depends on its structure: bonds 0.02 Å shorter moved one molecule's Hf 4f by 0.22 eV.", "substrate": {"about": "Its own lines are of a hole on one atom near the clean slab's middle, which is only 2 Å under its outermost atoms, moved by their initial-state shifts to the mean of that element's atoms there.", "binding_energy_eV": {"Mg 2p3/2": {"r²SCAN": 53.14, "HSE06": 53.14, "PBEsol": 53.01}, "O 1s": {"r²SCAN": 533.87, "HSE06": 533.69, "PBEsol": 534.04}}, "electronic_permittivity_in_the_slab's_middle_in_r²SCAN": 3.1, "change_of_the_vacuum_level_from_the_clean_face's_in_r²SCAN_eV": 0.98}, "lines": [{"line": "Ti 2p3/2", "atom": "Ti1", "which_is": "Ti in TiCl4, bonded to 4 Cl, and to O of the surface", "atoms_like_it_with_itself": 1, "bond_lengths_ang": {"Cl": [2.32, 2.32, 2.32, 2.32], "surface O": [1.77]}, "height_over_the_clean_face's_outermost_heavy_atom_ang": 2.3, "binding_energy_eV": {"r²SCAN": null, "HSE06": null, "PBEsol": null}}, {"line": "Cl 2p3/2", "atom": "Cl2", "which_is": "Cl in TiCl4, bonded to Ti, and to Mg of the surface", "atoms_like_it_with_itself": 4, "bond_lengths_ang": {"Ti": [2.32], "surface Mg": [2.65]}, "height_over_the_clean_face's_outermost_heavy_atom_ang": 2.7, "binding_energy_eV": {"r²SCAN": 203.33, "HSE06": 203.34, "PBEsol": 203.33}, "shifts": [{"from": "free TiCl4's Cl bonded to Ti", "eV": {"r²SCAN": -2.7, "HSE06": -2.72, "PBEsol": -2.7}, "initial-state_part_in_r²SCAN_eV": -1.8, "final-state_part_in_r²SCAN_eV": -0.9}], "in_r²SCAN": {"bader_charge_without_and_with_the_hole_e": [-0.65, 0.03], "species'_gain_of_bader_electrons_with_the_hole": 0.18, "correction_for_the_hole's_images_already_included_eV": 2.22}}, {"line": "Mg 2p3/2", "atom": "Mg3", "which_is": "surface Mg bonded to 5 O, and to Cl of the species", "atoms_like_it_with_itself": 4, "bond_lengths_ang": {"O": [1.99, 2.1, 2.1, 2.14, 2.31], "species Cl": [2.65]}, "height_over_the_clean_face's_outermost_heavy_atom_ang": 0.1, "binding_energy_eV": {"r²SCAN": 54.03, "HSE06": 54.08, "PBEsol": 53.86}, "shifts": [{"from": "the substrate's own line", "eV": {"r²SCAN": 0.89, "HSE06": 0.93, "PBEsol": 0.85}, "initial-state_part_in_r²SCAN_eV": 0.76, "final-state_part_in_r²SCAN_eV": 0.13}], "in_r²SCAN": {"bader_charge_without_and_with_the_hole_e": [1.68, 2.26], "correction_for_the_hole's_images_already_included_eV": 1.96}}, {"line": "O 1s", "atom": "O4", "which_is": "surface O bonded to 4 Mg, and to Ti of the species", "atoms_like_it_with_itself": 1, "bond_lengths_ang": {"Mg": [2.31, 2.31, 2.31, 2.31], "species Ti": [1.77]}, "height_over_the_clean_face's_outermost_heavy_atom_ang": 0.5, "binding_energy_eV": {"r²SCAN": 535.91, "HSE06": 535.85, "PBEsol": 535.94}, "shifts": [{"from": "the substrate's own line", "eV": {"r²SCAN": 2.04, "HSE06": 2.16, "PBEsol": 1.9}, "initial-state_part_in_r²SCAN_eV": 2.82, "final-state_part_in_r²SCAN_eV": -0.78}], "in_r²SCAN": {"bader_charge_without_and_with_the_hole_e": [-1.32, -0.83], "correction_for_the_hole's_images_already_included_eV": 2.09}}, {"line": "Mg 2p3/2", "atom": "Mg5", "which_is": "surface Mg bonded to 5 O", "atoms_like_it_with_itself": 1, "bond_lengths_ang": {"O": [2.03, 2.07, 2.07, 2.07, 2.07]}, "height_over_the_clean_face's_outermost_heavy_atom_ang": -2.2, "binding_energy_eV": {"r²SCAN": 53.62, "HSE06": 53.64, "PBEsol": 53.46}, "shifts": [{"from": "the substrate's own line", "eV": {"r²SCAN": 0.48, "HSE06": 0.49, "PBEsol": 0.45}, "initial-state_part_in_r²SCAN_eV": 0.5, "final-state_part_in_r²SCAN_eV": -0.02}], "in_r²SCAN": {"bader_charge_without_and_with_the_hole_e": [1.66, 2.26], "correction_for_the_hole's_images_already_included_eV": 1.82}}], "agreement_of_the_functionals": {"shifts_whose_sign_they_agree_on": 4, "shifts_whose_sign_they_disagree_on": 0, "their_mean_span": "0.10 eV, or 7% of the shifts' mean size"}, "clean_face's_top_atoms'_binding_energies_in_r²SCAN_eV": ["O bonded to 5 Mg, 0.0 Å deep: 533.71", "Mg bonded to 5 O, 0.0 Å deep: 53.87"], "structure": {"about": "In Å, with z along the outward normal. The atoms with lines are numbered, and the rest of the species and the slab's nearest atoms follow.", "cell_ang": [[11.866, 0.0, 0.0], [0.0, 11.866, 0.0], [0.0, 0.0, 17.0]], "atoms": ["Ti1 0.00 0.00 0.00", "Cl2 -1.61 -1.61 0.41", "Mg3 1.60 -1.60 -2.24", "O4 0.00 0.00 -1.77", "Mg5 0.00 0.00 -4.51", "Cl -1.61 1.61 0.41", "Cl 1.61 -1.61 0.41", "Cl 1.61 1.61 0.41", "O 3.00 -3.00 -2.34", "O 0.00 0.00 -6.54", "O -1.46 -1.46 -4.37", "O -1.46 1.46 -4.37", "O 1.46 -1.46 -4.37", "O 1.46 1.46 -4.37", "O 0.00 -2.96 -2.33", "O 2.96 0.00 -2.33", "Mg -1.60 -1.60 -2.24", "Mg -1.60 1.60 -2.24", "Mg 1.60 1.60 -2.24", "Mg 1.48 -4.47 -2.34", "Mg 4.47 -1.49 -2.34", "Mg -1.49 -1.48 -6.50", "Mg -1.49 1.48 -6.50", "Mg 1.48 -1.48 -6.50", "Mg 1.48 1.48 -6.50", "Mg 2.97 -2.98 -4.42", "Mg 0.00 2.96 -4.39", "Mg 0.00 -2.96 -4.39", "Mg 2.96 0.00 -4.39", "Mg -2.96 0.00 -4.39", "O 0.00 2.96 -2.33", "O -2.96 0.00 -2.33"]}, "run_times": ["the ground state of a slab in VASP, in PBEsol and then r²SCAN and then HSE06, with its answer to a field (101 atoms): 541 s on 16 vCPUs (AMD EPYC).", "a core hole of a slab in VASP, in PBEsol and then r²SCAN and then HSE06, 5 runs (101 atoms): 370 to 492 s each on 16 vCPUs (AMD EPYC, Intel Xeon)."]}